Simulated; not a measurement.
{"formula": "MgTi5N6", "space_group": "C2/m", "property": "optical response and colour of a metal", "method": {"name": "r²SCAN", "program": "dft", "known_error": "In our tests on 21 metals, its reflectance near 633 nm missed the measured one by 4 percentage points in the median, but by 19 to 28 in copper, TiN and AuAl₂, and in an earlier test by 38 in VN."}, "notes": ["The spectrum is that of independent particles, without local fields or spin–orbit coupling. The free electrons' damping isn't calculated, but taken as 0.1 eV. The transitions between bands are smeared by 0.1 eV, and their lifetimes, which would smooth peaks and dips, are left out.", "A reflectance is a flat surface's at normal incidence, and the colour is that of its mirror reflection in daylight. They and ε are means over polarisations. The film is free-standing and has that mean ε, and the sunlight is AM1.5G. The sphere is far smaller than the wavelength, and a value for a range is a mean over photon energy. The dip is the lowest clear local minimum from 390 to 750 nm, and its place is only rough.", "The lowest plasmon is taken as the first energy at which ε₁ rises through zero with an ε₂ under 2, or under 5 if that zero is sharp. The strongest peak of energy loss can lie far higher. Over 8 eV ε₁ often grazes zero, so the plasmon can be many eV wide, and another zero could have counted. Its energy hasn't been tested against measurement."], "values": {"unscreened_plasma_energy_of_free_electrons_eV": 5.18, "least_unscreened_plasma_energy_over_polarisations_eV": 4.2, "polarisation_of_plasmon_and_onset": "in the direction in which the crystal conducts best", "lowest_plasmon_eV": 12.01, "interband_onset_eV": null, "reflectance_percent": {"450 nm": 15, "550 nm": 28, "633 nm": 69, "650 nm": 73}, "permittivity_at_633_nm": {"ε1": -4.6, "ε2": 2.6}, "dip_in_reflectance": {"wavelength_nm": 470, "reflectance_percent": 15}, "interband_ε2": {"0.5 eV": 31, "0.75 eV": 51, "1 eV": 29, "1.25 eV": 11, "1.5 eV": 5.2, "2 eV": 2.2, "3 eV": 2.9, "5 eV": 8.6}, "plasmonic_quality_−ε1/ε2_at_633_nm": 1.8, "colour_CIELAB": {"L*": 66, "a*": 29, "b*": 34, "C*": 44}, "sunlight_absorbed_by_an_opaque_piece_percent": 38, "daylight_through_a_10_nm_film_percent": 75, "width_of_hyperbolic_range_eV": 0.0, "absorption_of_a_small_sphere_in_water_um2_per_um3": {"400 to 700 nm": 34, "700 to 1350 nm": 4.8}, "mean_interband_ε2_from_800_to_2500_nm": 27}, "structure": {"cell": {"a": 5.19, "b": 8.975, "c": 5.194, "beta": 109.62}, "sites": [["Mg", "2a", 0, 0, 0], ["Ti", "2d", 0, 0.5, 0.5], ["Ti", "4g", 0, 0.3345, 0], ["Ti", "4h", 0, 0.1631, 0.5], ["N", "4i", 0.2512, 0, 0.7516], ["N", "8j", 0.2479, 0.3323, 0.7457]], "relaxed_in": "r²SCAN", "starting_structure": "a calculated one from the Alexandria database"}, "ground_state": {"method": "r²SCAN", "program": "dft", "energy_above_hull_meV_per_atom": 0, "magnetic_order": "none"}, "notes_on_the_results": {"notes": ["The free electrons' plasma energy is 5.18 eV (6.1 at 45° from c, 5.1 along b and 4.2 at 26° from a). The plasmon is given for light polarised in the direction in which the crystal conducts best. That polarisation's ε₁ first rises through zero at 2.31 eV, but with an ε₂ of 2.1 that is too damped to count as a plasmon. With such a loss a zero counts only if its width is under a fifth of its energy, and this one's width is 0.50 eV. The lowest zero that is sharp, or has little loss, is the plasmon at 12.01 eV.", "Up to 8 eV, the mean ε₂ of the transitions between bands has local peaks of 51 at 0.8 eV and 9.8 at 5.8 eV. For light polarised in the direction in which the crystal conducts best, the ε₂ of the transitions between bands is already over 1 at 0.3 eV, the lowest energy that is looked at, so no onset is given. A clear window, in which it stays under 1 just above the plasmon, is looked for only where the plasmon lies under 5 eV.", "At 633 nm, depending on the polarisation, the reflectance runs from 66 to 72%, a contrast of 6 points.", "Between 0.5 and 5 eV, a small sphere of it in water absorbs with its most prominent peak at 2.02 eV, where its cross-section for each volume is 89 μm² per μm³ and ε is −3.3 + 1.9i for the polarisation that absorbs most. The sphere's plasmon needs ε₁ near −3.5 and a small ε₂.", "From 6.98 eV to 7.81 eV, ε₁ is negative for one polarisation and positive for another, and that is the widest of several such stretches. But to count as hyperbolic it has to be larger in size than ε₂ in both, and no such range is 0.05 eV wide. Within that stretch it comes nearest at 7.21 eV, where ε is −0.45 + 7.7i nearly perpendicular to the ab plane and 0.46 + 7.7i along b."]}, "run_times": {"this_property": ["r²SCAN single point with independent-particle optics (12 atoms, 525 k-points, 65 empty bands): 16 min on 16 vCPUs (AMD EPYC)."]}}